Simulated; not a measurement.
{"formula": "(NH4)2PO3F", "space_group": "Pna2_1", "property": "band gap", "method": {"name": "HSE06, without phonons or spin–orbit coupling, but for the values that name the coupling", "program": "dft", "known_error": "In our tests on crystals of molecules or rare-gas atoms, HSE06's gap was 2 to 4.6 eV narrower than our G₀W₀'s and 3.8 narrower than one measured band gap, though 0.3 above one edge of absorption."}, "values": {"band_gap_eV": 6.65, "gap_type": "direct", "valence_top_at": "Γ", "conduction_bottom_at": "Γ", "least_direct_gap_eV": 6.65, "band_gap_with_spin_orbit_eV": 6.65}, "structure": {"cell": {"a": 7.865, "b": 11.289, "c": 5.943}, "sites": [["N", "4a", 0.0908, 0.1884, 0], ["N", "4a", 0.1403, 0.5395, 0.0041], ["H", "4a", 0.0303, 0.8245, 0.563], ["H", "4a", 0.0098, 0.5291, 0.0188], ["H", "4a", 0.0905, 0.2175, 0.8373], ["H", "4a", 0.1589, 0.1098, 1.0085], ["H", "4a", 0.1557, 0.2498, 0.0981], ["H", "4a", 0.1726, 0.6255, 0.0519], ["H", "4a", 0.1766, 0.5232, 0.8391], ["H", "4a", 0.2009, 0.4774, 0.1043], ["P", "4a", 0.1883, 0.8736, 0.9859], ["O", "4a", 0.2012, 0.7704, 0.1436], ["O", "4a", 0.2144, 0.4842, 0.5569], ["O", "4a", 0.2143, 0.8464, 0.7378], ["F", "4a", 0.0065, 0.0844, 0.498]], "relaxed_in": "r²SCAN+rVV10", "starting_structure": "a measured one from the Crystallography Open Database"}, "ground_state": {"method": "r²SCAN+rVV10", "program": "dft", "energy_above_hull_meV_per_atom": 0, "band_gap_eV": 5.34, "magnetic_order": "none"}, "notes_on_the_results": {"notes": ["Spin–orbit coupling doesn't change the gap in r²SCAN on this structure, and so is taken not to change HSE06's."]}, "run_times": {"this_property": ["HSE06 single point with band energies (60 atoms, 18 k-points, bands at 6 k-points): 65 s on 16 vCPUs (Intel Xeon).", "r²SCAN single point (60 atoms, 16 k-points): 35 s on 4 vCPUs (Intel Xeon).", "r²SCAN single point (60 atoms, 80 k-points): 12 s on 16 vCPUs (AMD EPYC).", "r²SCAN single point with band energies, 3 runs (60 atoms, 16 k-points): from 6 s (bands at 6 k-points) to 19 s (bands at 58 k-points) on 16 vCPUs (AMD EPYC), summing to 39 s.", "r²SCAN+SOC single point with band energies (60 atoms, 16 k-points, with a search for the band edges over many further k-points): 2.6 min on 16 vCPUs (AMD EPYC).", "Together these used 75 vCPU-minutes.", "Of these, the runs added for a study of the band edges with spin–orbit coupling (methods run: r²SCAN, r²SCAN+SOC) used 57 vCPU-minutes.", "A calculation may also rest on runs that weren't added for it."]}}